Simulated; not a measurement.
{"formula": "Fe4ZnN", "space_group": "C2/c", "property": "relaxed structure and formation energy", "method": {"name": "r²SCAN", "program": "dft", "known_error": "On magnetic metals in our tests, it missed measured formation enthalpies by 0.08 eV per atom and volumes by 2% on average. Its competing phases and elements may have used any of our builds. Put on one zero, their energies agreed within 0.13 meV per atom in nine of ten, but about one magnetic run in fifty ended in another state."}, "notes": ["A learned potential took the relaxation's first steps, and DFT finished it. No distortion of lower symmetry was looked for, except any that an order of spins or orbitals brings, so the crystal may be unstable against one.", "The hull is built from a list of measured and predicted phases of these elements, in the same method. Most of those were relaxed by a learned potential and then loosely by DFT, which in a few left the potential's cell as it was.", "In our tests the cohesive energies of 22 transition metals missed by 0.4 eV per atom on average, and a compound carries its elements' errors in proportion.", "The states at the Fermi level are averaged over about 0.1 eV.", "A label such as Fe1 counts that element's sites, in the structure's order.", "Our list of phases has no other structure of this formula, so none was compared.", "r²SCAN can give a metal moments that are too large, or that the real one lacks, and can choose the wrong order."], "structure": {"cell": {"a": 11.594, "b": 4.741, "c": 5.13, "beta": 108.27}, "sites": [["Fe", "8f", 0.0919, 0.0864, 0.9574], ["Fe", "8f", 0.2032, 0.4061, 0.6376], ["Zn", "4e", 0, 0.4093, 0.25], ["N", "4c", 0.25, 0.25, 0]], "relaxed_in": "r²SCAN", "before_relaxation": {"source": "a calculated one from the Alexandria database", "space_group": "C2/c", "cell": {"a": 11.544, "b": 4.669, "c": 5.08, "beta": 106.67}, "sites": [["Fe", "8f", 0.0933, 0.0828, 0.9464], ["Fe", "8f", 0.2027, 0.4151, 0.6473], ["Zn", "4e", 0, 0.4075, 0.25], ["N", "4c", 0.25, 0.25, 0]]}}, "values": {"formation_energy_eV_per_atom": 0.008, "energy_above_hull_meV_per_atom": 80, "cohesive_energy_eV_per_atom": 4.15, "band_gap_eV": 0.0, "states_at_fermi_level_per_eV_per_atom": 0.55, "unenhanced_sommerfeld_coefficient_mJ_per_K2_per_mol_of_atoms": 1.3, "density_g_per_cm3": 7.51, "volume_Å3_per_atom": 11.16, "magnetic_order": "ferromagnetic", "kind_of_order_is_decided_in_this_method": true, "net_moment_μB_per_formula_unit": 10.21, "dimensions_of_bonding": 3, "is_polar": false, "nearest_neighbours_Å": {"Fe–N": 1.91, "Fe–Zn": 2.56}, "neighbours": {"Fe1": "1 N at 1.94 Å, 9 Fe at 2.45 to 2.83 Å and 3 Zn (1 at 2.59, 1 at 2.66 and 1 at 2.70 Å)", "Fe2": "2 N at 1.91 and 1.92 Å (131° apart), 10 Fe at 2.51 to 2.83 Å and 2 Zn at 2.56 and 2.74 Å", "Zn": "10 Fe at 2.56 to 2.74 Å and 2 Zn at 2.71 Å [anticuboctahedron]", "N": "6 Fe (2 at 1.91, 2 at 1.92 and 2 at 1.94 Å) [NFe₆ octahedron, angles 86 to 94°]"}, "lowest_mixture_of_other_formulas": [{"formula": "Fe8N", "space_group": "I4/mmm", "share_of_atoms": 0.548, "formation_energy_eV_per_atom": -0.06, "structure_is_from": "the Materials Project"}, {"formula": "Fe4Zn9", "space_group": "I-43m", "share_of_atoms": 0.241, "formation_energy_eV_per_atom": -0.031, "structure_is_from": "the Materials Project"}, {"formula": "FeN", "space_group": "F-43m", "share_of_atoms": 0.212, "formation_energy_eV_per_atom": -0.15, "structure_is_from": "the Materials Project"}], "energy_above_that_mixture_meV_per_atom": 80}, "notes_on_the_results": {"notes": ["The formation energy is relative to ferromagnetic bcc Fe, hcp Zn and N₂ molecules."]}, "run_times": {"relaxation_and_ground_state": ["The learned potential PET-OMat, first guess at the structure, which DFT may not use (12 atoms): 13 s on 4 vCPUs (AMD EPYC).", "r²SCAN single point, 3 runs: from 13 s (12 atoms, 75 k-points, spin-polarised) to 28 s (24 atoms, 40 k-points, spin-polarised) on 4 vCPUs (AMD EPYC), summing to 61 s.", "r²SCAN single point, 20 runs (spin-polarised): from 12 s (24 atoms, 180 k-points, light settings) to 53 s (24 atoms, 384 k-points) on 16 vCPUs, summing to 7.0 min.", "r²SCAN relaxation, 5 runs (spin-polarised): from 26 s (24 atoms, 144 k-points, 6 steps) to 70 s (12 atoms, 336 k-points, 12 steps) on 16 vCPUs (AMD EPYC), summing to 3.7 min.", "r²SCAN single point with band energies, 2 runs (12 atoms, 768 k-points, bands at 234 k-points, spin-polarised): 38 to 40 s each on 16 vCPUs (AMD EPYC).", "Together these used 3.3 vCPU-hours."]}}